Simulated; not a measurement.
{"formula": "Pu2N2F", "space_group": "C2/m", "property": "magnetic ground state among collinear orders", "method": {"name": "r²SCAN", "program": "dft", "known_error": "On compounds of Ce, Yb and the actinides in our tests, it told rightly whether a magnet has a net moment or is an antiferromagnet in 29 of 41, and gave moments to 30 of 43 that have no magnetic order."}, "notes": ["The moments are spins alone, and a site's is that within a sphere whose radius is about 0.4 of its atom's shortest bond.", "The values with spin–orbit coupling rest on a further run, with no atom moved and the spins started along c. All the others leave it out. A small change in an actinide's spin doesn't show that the coupling matters little.", "A partly filled 5f shell has several states in r²SCAN, and a calculation can end in one that is up to 0.1 eV per atom above the lowest, with another gap and another ranking of the magnetic orders. An order of the 5f electrons can distort a crystal far more here than it really does: in our tests it strained a cubic one by 3.5%.", "The moments on plutonium are the spins alone, without the orbital moment, which opposes the spin and is usually as large or larger. The real moments on plutonium, and their order, may be quite different, or they may vanish.", "r²SCAN puts the filled 5f levels of plutonium too high and the empty ones too low, so the real gap may be much wider than r²SCAN's, as it was by 1.5 to 2 eV in our tests of three dioxides."], "caution": "Some of these results are doubtful; see the notes after them.", "values": {"magnetic_order": "ferromagnetic", "kind_of_order_is_decided_in_this_method": true, "net_moment_μB_per_formula_unit": 9.0, "magnetisation_T": 1.36, "site_moments_μB": {"Pu": 3.95, "N": -0.2, "F": 0.03}, "with_spin_orbit": {"sizes_of_spin_moments_μB": {"Pu": 3.76, "N": 0.17}, "net_spin_moment_μB_per_formula_unit": 8.67}, "without_it_on_the_same_k_points": {"sizes_of_spin_moments_μB": {"Pu": 3.95, "N": 0.2}, "net_spin_moment_μB_per_formula_unit": 9.0}, "list_of_orders_from_another_structure_or_filling": [{"order": "parallel spins", "energy_meV_per_magnetic_atom": 0}, {"order": "spins opposed in none of the Pu–Pu pairs at 3.48 Å, none at 3.53 Å, all at 3.68 Å and all at 5.32 Å", "energy_meV_per_magnetic_atom": 17.2}, {"order": "spins opposed in none of the Pu–Pu pairs at 3.48 Å, half at 3.53 Å, none at 3.68 Å and all at 5.32 Å", "energy_meV_per_magnetic_atom": 42}, {"order": "spins opposed in none of the Pu–Pu pairs at 3.48 Å, half at 3.53 Å, all at 3.68 Å and none at 5.32 Å", "energy_meV_per_magnetic_atom": 58}]}, "structure": {"cell": {"a": 6.847, "b": 3.838, "c": 5.877, "beta": 93.08}, "sites": [["Pu", "4i", 0.3501, 0, 0.7304], ["N", "4i", 0.3322, 0, 0.346], ["F", "2a", 0, 0, 0]], "relaxed_in": "r²SCAN", "starting_structure": "a calculated one from the Alexandria database"}, "ground_state": {"method": "r²SCAN", "program": "dft", "energy_above_hull_meV_per_atom": 52}, "notes_on_the_results": {"notes": ["By their coarse meshes of k-points, the list's energies can be several meV off.", "The runs in the list of orders had another structure, spin state or filling of the orbitals than the ground state, so their energies don't measure the coupling of its spins.", "The crystal's relaxation began in space group P-3m1 with 5 atoms in the primitive cell, and didn't keep that symmetry.", "The pairs that F bridges at over 140° are Pu–F–Pu at 5.32 Å (180°).", "This is the lowest state found from 23 collinear starts. The list's distances and energies, per Pu, are from rougher runs with fewer k-points, on one structure close to the final one. With the two compared states relaxed and with the full k-points, the best other state lies 17.1 meV per Pu higher. The list leaves out further states, from +75 up.", "The starting structure's symmetry leaves electrons in a partly filled degenerate level, so strains that split it were tried too, and led to this state.", "Parallel spins gain 110 meV per Pu on leaving the crystal's symmetry, under which the electrons share a degenerate level's orbitals equally. That comes from filling some of those orbitals rather than others, together with the distortion, and mostly from the filling if the atoms hardly move.", "Spin–orbit coupling, which the search of orders leaves out, splits an f shell's levels by itself, so the real crystal may gain nothing by distorting."]}}